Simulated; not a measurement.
{"formula": "Na2CuAuBr6", "space_group": "P1", "property": "Bader charges", "method": {"name": "r²SCAN+rVV10, with Bader's analysis of the density", "program": "our DFT code", "known_error": "In our tests on over 100 crystals, our DFT code's and VASP's mean charges of an element differed by 0.01 e in the median, and by about 0.3 e at most, in perchlorates, where our DFT code's match a calculation with all the electrons."}, "notes": ["Sites are numbered by element in the order of the structure's list, and are given only where an element's atoms differ by 0.05 e or more.", "A Bader charge is not an oxidation state: in a salt it's usually smaller, and in an alloy it also counts how the atoms share the space.", "Our own script averages the atoms' charges, and gives any maximum of the density on a bond between two like atoms of a non-metal or metalloid to those atoms.", "The values leave out spin–orbit coupling.", "The remaining notes are on the crystal's structure and ground state.", "r²SCAN binds monovalent Cu in halides too weakly against divalent Cu and the metal, by 0.3 to 0.5 eV for each Cu atom in our tests against measurement. So it makes the real CuCl, CuBr and CuI unstable, and halides with less Cu too stable.", "r²SCAN+rVV10 puts Cu's and Ag's filled d levels too high, so such a compound's gap is typically 1 to 2 eV too narrow, and can close."], "caution": "The crystal's structure or ground state is in some doubt; see the notes after the results.", "values": {"mean_charges_e": {"Na": 0.88, "Cu": 0.68, "Au": 0.49, "Br": -0.49}, "charges_of_unlike_sites_e": {"Br1": -0.6, "Br2": -0.43, "Br3": -0.44, "Br4": -0.61, "Br5": -0.41, "Br6": -0.43}, "mean_basin_volumes_Å3": {"Na": 10.1, "Cu": 13.2, "Au": 21.0, "Br": 36.2}}, "structure": {"cell": {"a": 6.834, "b": 7.065, "c": 7.255, "alpha": 67.85, "beta": 62.39, "gamma": 64.6}, "sites": [["Na", "1a", 0, 0, 0], ["Na", "1a", 0.4653, 0.5086, 0.4966], ["Cu", "1a", 0.2973, 0.3195, 0.0788], ["Au", "1a", 0.7957, 0.8156, 0.5823], ["Br", "1a", 0.072, 0.4097, 0.8767], ["Br", "1a", 0.1465, 0.9369, 0.3594], ["Br", "1a", 0.4517, 0.6846, 0.8127], ["Br", "1a", 0.5246, 0.2149, 0.2808], ["Br", "1a", 0.6614, 0.0611, 0.8216], ["Br", "1a", 0.9178, 0.589, 0.3255]], "relaxed_in": "r²SCAN+rVV10", "starting_structure": "a calculated one from the Alexandria database"}, "ground_state": {"method": "r²SCAN+rVV10", "program": "our DFT code", "energy_above_hull_meV_per_atom": 51, "magnetic_order": "none"}, "notes_on_the_results": {"notes": ["The remaining notes are on the crystal's structure and ground state.", "The crystal's relaxation moved far from the starting structure."]}, "run_times": {"this_property": ["Our DFT code, r²SCAN+rVV10 single point with Bader charges (10 atoms, 150 k-points): 24 s on 16 vCPUs (Intel Xeon)."]}}